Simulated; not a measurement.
{"formula": "Cu3Al", "space_group": "Pm-3n", "property": "plasma frequency and Fermi velocity", "method": {"name": "r²SCAN", "program": "The DFT code and BoltzTraP2 26.3.1", "known_error": "In our tests on 28 metals, its plasma frequencies missed the measured ones by 13% in the median and were mostly too high, most of all in the magnets Fe and FeSn, at 1.7 and 2.6 times the measured."}, "notes": ["BoltzTraP2 interpolated the bands from 91 irreducible k-points. The sums over the Fermi surface are at 300 K, without spin–orbit coupling. The plasma frequency is Drude's, unscreened. All electrons are taken to have one mean free path λ, which isn't calculated. Correlations that make electrons heavier are left out."], "structure": {"cell": {"a": 4.608}, "sites": [["Cu", "6c", 0.25, 0, 0.5], ["Al", "2a", 0, 0, 0]], "relaxed_in": "r²SCAN", "starting_structure": "a calculated one from the Alexandria database"}, "values": {"plasma_frequency_eV": 5.83, "rms_fermi_velocity_1e5_m_per_s": 7.44, "resistivity_times_mean_free_path_1e-16_ohm_m2": 11.7}, "ground_state": {"method": "r²SCAN", "program": "dft", "energy_above_hull_meV_per_atom": 51, "magnetic_order": "none"}, "notes_on_the_results": {"notes": ["On their own k-mesh, these sums have 0.29 states per eV and atom at the Fermi level.", "The remaining notes are on the crystal's structure and ground state.", "The crystal lies 51 meV per atom above another structure of this formula, one from the Materials Project in space group Pmmn."]}, "run_times": {"this_property": ["r²SCAN single point with band energies, 2 runs (8 atoms, 500 k-points): 8 s (bands at 40 k-points) and 11 s (bands at 91 k-points) on 4 vCPUs (AMD EPYC).", "r²SCAN single point with band energies (8 atoms, 500 k-points, bands at 320 k-points): 10 s on 16 vCPUs (AMD EPYC).", "BoltzTraP2, band interpolation and Boltzmann transport, 2 runs (8 atoms, 4 bands): 9 s (40 irreducible k-points) and 11 s (91 irreducible k-points) on 4 vCPUs (Intel Xeon).", "Together these used 5.3 vCPU-minutes."]}}